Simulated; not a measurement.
{"formula": "MgV3O8", "space_group": "Cm", "property": "effective masses", "method": {"name": "r²SCAN+U without spin–orbit coupling or phonons, as the bare bands' conductivity masses, averaged over each edge's carriers at 300 K", "program": "The DFT code and BoltzTraP2 26.3.1"}, "notes": ["A carrier's mass is the harmonic mean over directions.", "The distance to the next band is the least at one k-point, among the states within 0.1 eV of the edge.", "A density-of-states mass is that of one band with both spins which would hold as many carriers.", "The moments are held in their order, which a real crystal may have lost at 300 K. Another order, even of nearly the same energy, can halve or double a heavy mass.", "Values are capped at 50 mₑ. A heavier mass is only rough, and the interpolation's noise can make it far too light.", "These masses can depend strongly on the U, and with the same U two codes differed by a quarter in one of our tests. Real carriers in such a crystal may hop as small polarons, which are left out.", "Coordinates of k are in the reciprocal axes of the conventional cell.", "The remaining notes are on the crystal's structure and ground state.", "r²SCAN+U can choose the wrong magnetic order, or give one to a crystal that really has none.", "A U can give moments to a compound with one d electron that really has none, as it does the metal SrVO₃, and VO₂, whose ions really pair."], "caution": "Some of these results are doubtful; see the notes after them.", "structure": {"cell": {"a": 12.037, "b": 3.695, "c": 6.428, "beta": 106.34}, "sites": [["Mg", "2a", 0, 0, 0], ["V", "2a", 0.106, 0, 0.581], ["V", "2a", 0.304, 0, 0.0301], ["V", "2a", 0.409, 0, 0.6057], ["O", "2a", 0.0718, 0, 0.3203], ["O", "2a", 0.1598, 0, 0.9578], ["O", "2a", 0.2557, 0, 0.6601], ["O", "2a", 0.3478, 0, 0.3221], ["O", "2a", 0.4465, 0, 0.9318], ["O", "2a", 0.573, 0, 0.6205], ["O", "2a", 0.826, 0, 0.0238], ["O", "2a", 0.9505, 0, 0.6477]], "relaxed_in": "r²SCAN+U (U = 1 eV on V)", "starting_structure": "a calculated one from the Alexandria database"}, "values": {"electron_mass_mₑ": 4.0, "electron_masses_by_direction_mₑ": {"along b": 1.9, "at 3° from the normal to the bc plane": 5.3, "at 3° from c": 24}, "electron_density_of_states_mass_mₑ": 3.6, "effective_density_of_conduction_states_at_300_K_per_cm3": 1.7e+20, "conduction_bottom_at": "zone-boundary point k = (1, 0, 0)", "distance_to_the_next_conduction_band_of_its_spin_eV": 0.47, "distance_to_the_conduction_bottom_of_the_other_spin_eV": 0.19, "hole_mass_mₑ": 6.2, "hole_masses_by_direction_mₑ": {"along b": 2.3, "along a": 22, "normal to the ab plane": "over 50"}, "hole_density_of_states_mass_mₑ": 9.1, "effective_density_of_valence_states_at_300_K_per_cm3": 6.9e+20, "valence_top_at": "near k = (0.03, 0.47, 0.35)", "distance_to_the_next_valence_band_of_its_spin_eV": 1.0, "distance_to_the_valence_top_of_the_other_spin_eV": 1.05}, "ground_state": {"method": "r²SCAN+U", "program": "dft", "energy_above_hull_meV_per_atom": 66, "magnetic_order": "ferromagnetic", "kind_of_order_is_decided_in_this_method": false}, "notes_on_the_results": {"notes": ["Holes, whose edge lies at a point near k = (0.03, 0.47, 0.35): 2.29 mₑ along b, 21.8 along a and 920 normal to the ab plane, with a harmonic mean of 6.20. Their density-of-states mass, that of one band with both spins which would hold as many carriers as all their valleys do, is 9.10 mₑ. At the edge's own wavevector, the next band of its spin lies 1.12 eV lower. Among the states within 0.1 eV of the edge, that vertical distance falls to about 1.00 eV. The other spin's edge lies about 1.05 eV lower.", "HSE06 puts the valence top near k = (0.07, 0.47, 0.16), so the holes' masses may differ from these.", "The gap of these bands, 0.54 eV, is well under HSE06's, 1.80, but HSE06 can overstate the gaps of such compounds, so either may be the nearer.", "The real crystal may be a metal, without these band edges.", "The remaining notes are on the crystal's structure and ground state.", "Another structure of this formula, one from the Materials Project in space group P2_1/c, lies 63 meV per atom below the crystal.", "The magnetic order is undecided, since the lowest states are too close to rank with confidence."], "on_the_method": {"known_error": "We have no test on magnets or on bands as narrow as its electrons' and holes', whose masses depend strongly on the functional and the U, and whose real carriers often hop as small polarons."}}, "run_times": {"this_property": ["r²SCAN+U single point with band energies, 5 runs (12 atoms, 288 k-points, spin-polarised): from 19 s (bands at 121 k-points) to 32 s (bands at 320 k-points) on 16 vCPUs (AMD EPYC), summing to 2.2 min.", "BoltzTraP2, band interpolation and Boltzmann transport (12 atoms, 3 bands, 377 irreducible k-points): 6 s on 4 vCPUs (AMD EPYC).", "Together these used 36 vCPU-minutes."]}}